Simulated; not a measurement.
{"series": "A free film of polar orthorhombic (Pca2₁) HfO2 with (001) faces, 6 layers of cations thick, at its crystal's own lattice, with 1 × (H2O taken up) on each face of the cell", "what_changes": "what cancels the polarisation's bound charge", "about": "These values are gathered from the members' own records, and the series may have further members that aren't given here. A pair of members is compared in the methods that have both. The methods disagree on it if two put it in opposite orders, each by more than any stated margin, and it's otherwise too close to tell if one is within that margin. Signs are counted likewise. A percentage is null where the mean size is within the margin. Agreement between methods doesn't show that they're right.", "quantities": [{"quantity": "the film's energy over the compound's usual crystal, against free H2O at 0 K, in meV per cation", "methods_and_checks": [{"for": ["nothing"], "about": "Single points, in VASP unless another code is named, on r²SCAN+rVV10 structures that the learned potential PET-MAD searched, at 0 K with static nuclei. One-shot HSE06 is HSE06's energy and levels on r²SCAN+rVV10's orbitals, without self-consistency. r²SCAN+rVV10's adsorption energies of water, with no vibrations, against 10 heats measured on oxides' powders: 39% off on average (our mark is 25%), and 10 are too large in size; the changes between them are 59% off (mark 50%), and 26 of 33 go the right way. This missed our marks. r²SCAN+rVV10's adsorption energies of water and ammonia, with no vibrations, against 6 from thermal desorption off single faces of TiO2 and MgO: 24% off on average (our mark is 25%), and 5 are too large in size; the changes between them are 40% off (mark 50%), and 6 of 6 go the right way. This met our marks. r²SCAN+rVV10's surface energies with water, against 7 measured on powders: 62% off on average (our mark is 25%), and 0 are too large in size; the changes between them are 92% off (mark 50%), and 13 of 17 go the right way. This missed our marks. A search with twice the effort, from another seed, found a lower form, by over 0.02 J/m², in 3 of 34 films with an ending or moved ions that keep their phase. The largest gain was 0.09 J/m², or 8% of their mean surface energy. The records give the forms so found, but a film with no such start may have missed as much."}, {"for": ["1 × (H⁺ taken off on the polarisation's positive face and H⁺ added on its negative one)"], "about": "Single points, in VASP unless another code is named, on r²SCAN+rVV10 structures that the learned potential PET-MAD searched, at 0 K with static nuclei. One-shot HSE06 is HSE06's energy and levels on r²SCAN+rVV10's orbitals, without self-consistency. It hasn't been checked against measurements. A search with twice the effort, from another seed, found a lower form, by over 0.02 J/m², in 3 of 34 films with an ending or moved ions that keep their phase. The largest gain was 0.09 J/m², or 8% of their mean surface energy. The records give the forms so found, but a film with no such start may have missed as much."}], "members": [{"member": "nothing", "note": "It has left its phase, as it was cut.", "r²SCAN+rVV10": 232.6, "r²SCAN": 191.7, "PBEsol": 173.4, "LDA": 161.3, "one-shot HSE06": 185.1, "HSE06": 183.6}, {"member": "1 × (H⁺ taken off on the polarisation's positive face and H⁺ added on its negative one)", "r²SCAN+rVV10": 293.5, "r²SCAN": 268.9, "PBEsol": 247.4, "LDA": 229.3, "one-shot HSE06": 272.0, "HSE06": 270.8}], "agreement": {"margin": 3.0, "all methods": {"on_each_member's_sign": {"agree": 2, "disagree": 0}, "on_each_pair's_order": {"agree": 1, "disagree": 0}}, "r²SCAN against r²SCAN+rVV10": {"on_each_member's_sign": {"agree": 2, "disagree": 0}, "on_each_pair's_order": {"agree": 1, "disagree": 0}, "mean_difference": -32.8, "mean_absolute_difference_as_percent_of_the_mean_size": 12.5, "mean_absolute_difference_in_changes_between_members_as_percent_of_their_mean_size": 26.8}, "PBEsol against r²SCAN+rVV10": {"on_each_member's_sign": {"agree": 2, "disagree": 0}, "on_each_pair's_order": {"agree": 1, "disagree": 0}, "mean_difference": -52.6, "mean_absolute_difference_as_percent_of_the_mean_size": 20.0, "mean_absolute_difference_in_changes_between_members_as_percent_of_their_mean_size": 21.5}, "LDA against r²SCAN+rVV10": {"on_each_member's_sign": {"agree": 2, "disagree": 0}, "on_each_pair's_order": {"agree": 1, "disagree": 0}, "mean_difference": -67.7, "mean_absolute_difference_as_percent_of_the_mean_size": 25.8, "mean_absolute_difference_in_changes_between_members_as_percent_of_their_mean_size": 11.7}, "one-shot HSE06 against r²SCAN+rVV10": {"on_each_member's_sign": {"agree": 2, "disagree": 0}, "on_each_pair's_order": {"agree": 1, "disagree": 0}, "mean_difference": -34.5, "mean_absolute_difference_as_percent_of_the_mean_size": 13.1, "mean_absolute_difference_in_changes_between_members_as_percent_of_their_mean_size": 42.7}, "HSE06 against r²SCAN+rVV10": {"on_each_member's_sign": {"agree": 2, "disagree": 0}, "on_each_pair's_order": {"agree": 1, "disagree": 0}, "mean_difference": -35.8, "mean_absolute_difference_as_percent_of_the_mean_size": 13.6, "mean_absolute_difference_in_changes_between_members_as_percent_of_their_mean_size": 43.2}}}, {"quantity": "the film's gap, in eV", "methods_and_checks": ["Single points, in VASP unless another code is named, on r²SCAN+rVV10 structures that the learned potential PET-MAD searched, at 0 K with static nuclei. One-shot HSE06 is HSE06's energy and levels on r²SCAN+rVV10's orbitals, without self-consistency. The crystals' ionisation energies in HSE06, one-shot or self-consistent, against 9 from photoemission on oxides and GaN: 7% off on average (our mark is 10%), and 3 are too large in size; the changes between them are 71% off (mark 50%), and 24 of 27 go the right way. This missed our marks. A search with twice the effort, from another seed, found a lower form, by over 0.02 J/m², in 3 of 34 films with an ending or moved ions that keep their phase. The largest gain was 0.09 J/m², or 8% of their mean surface energy. The records give the forms so found, but a film with no such start may have missed as much. With hydrogen on the faces, the levels depend on which of several nearly tied arrangements is lowest. In 33 of our first 94 watered films with several forms, those within 0.1 eV of each other differed by over 0.5 eV in the vacuum's step, and by up to 1.9 eV, or 30% of an ionisation energy. One-shot gaps are wider than self-consistent ones by 10% in TiO2, 32% in CeO2, and within 5% of them in our other compounds that had both."], "members": [{"member": "nothing", "note": "It has left its phase, as it was cut.", "r²SCAN+rVV10": 4.62, "one-shot HSE06": 5.89, "HSE06": 5.78}, {"member": "1 × (H⁺ taken off on the polarisation's positive face and H⁺ added on its negative one)", "r²SCAN+rVV10": 4.51, "one-shot HSE06": 5.69, "HSE06": 5.62}], "agreement": {"margin": 0.05, "all methods": {"on_each_member's_sign": {"agree": 2, "disagree": 0}, "on_each_pair's_order": {"agree": 1, "disagree": 0}}, "one-shot HSE06 against r²SCAN+rVV10": {"on_each_member's_sign": {"agree": 2, "disagree": 0}, "on_each_pair's_order": {"agree": 1, "disagree": 0}, "mean_difference": 1.23, "mean_absolute_difference_as_percent_of_the_mean_size": 26.8, "mean_absolute_difference_in_changes_between_members_as_percent_of_their_mean_size": 81.8}, "HSE06 against r²SCAN+rVV10": {"on_each_member's_sign": {"agree": 2, "disagree": 0}, "on_each_pair's_order": {"agree": 1, "disagree": 0}, "mean_difference": 1.14, "mean_absolute_difference_as_percent_of_the_mean_size": 24.9, "mean_absolute_difference_in_changes_between_members_as_percent_of_their_mean_size": 45.5}}}, {"quantity": "the vacuum's level beside the polarisation's negative face, over that beside its positive one, in eV", "methods_and_checks": ["Single points, in VASP unless another code is named, on r²SCAN+rVV10 structures that the learned potential PET-MAD searched, at 0 K with static nuclei. One-shot HSE06 is HSE06's energy and levels on r²SCAN+rVV10's orbitals, without self-consistency. It hasn't been checked against measurements. A search with twice the effort, from another seed, found a lower form, by over 0.02 J/m², in 3 of 34 films with an ending or moved ions that keep their phase. The largest gain was 0.09 J/m², or 8% of their mean surface energy. The records give the forms so found, but a film with no such start may have missed as much. With hydrogen on the faces, the levels depend on which of several nearly tied arrangements is lowest. In 33 of our first 94 watered films with several forms, those within 0.1 eV of each other differed by over 0.5 eV in the vacuum's step, and by up to 1.9 eV, or 30% of an ionisation energy."], "members": [{"member": "nothing", "note": "It has left its phase, as it was cut.", "r²SCAN+rVV10": 0.47, "r²SCAN": 0.47, "PBEsol": 0.45, "LDA": 0.46}, {"member": "1 × (H⁺ taken off on the polarisation's positive face and H⁺ added on its negative one)", "r²SCAN+rVV10": -1.23, "r²SCAN": -1.22, "PBEsol": -1.25, "LDA": -1.3}], "agreement": {"margin": 0.05, "all methods": {"on_each_member's_sign": {"agree": 2, "disagree": 0}, "on_each_pair's_order": {"agree": 1, "disagree": 0}}, "r²SCAN against r²SCAN+rVV10": {"on_each_member's_sign": {"agree": 2, "disagree": 0}, "on_each_pair's_order": {"agree": 1, "disagree": 0}, "mean_difference": 0.005, "mean_absolute_difference_as_percent_of_the_mean_size": 0.6, "mean_absolute_difference_in_changes_between_members_as_percent_of_their_mean_size": 0.6}, "PBEsol against r²SCAN+rVV10": {"on_each_member's_sign": {"agree": 2, "disagree": 0}, "on_each_pair's_order": {"agree": 1, "disagree": 0}, "mean_difference": -0.02, "mean_absolute_difference_as_percent_of_the_mean_size": 2.4, "mean_absolute_difference_in_changes_between_members_as_percent_of_their_mean_size": 0.0}, "LDA against r²SCAN+rVV10": {"on_each_member's_sign": {"agree": 2, "disagree": 0}, "on_each_pair's_order": {"agree": 1, "disagree": 0}, "mean_difference": -0.04, "mean_absolute_difference_as_percent_of_the_mean_size": 4.7, "mean_absolute_difference_in_changes_between_members_as_percent_of_their_mean_size": 3.5}}}]}